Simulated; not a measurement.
{"formula": "AsP", "space_group": "P-3m1", "property": "optical response and colour of a metal", "method": {"name": "r²SCAN+rVV10", "program": "dft", "known_error": "In our tests on 21 metals, its reflectance near 633 nm missed the measured one by 4 percentage points in the median, but by 19 to 28 in copper, TiN and AuAl₂, and in an earlier test by 38 in VN."}, "notes": ["The spectrum is that of independent particles, without local fields or spin–orbit coupling. The free electrons' damping isn't calculated, but taken as 0.1 eV. The transitions between bands are smeared by 0.1 eV, and their lifetimes, which would smooth peaks and dips, are left out.", "A reflectance is a flat surface's at normal incidence, and the colour is that of its mirror reflection in daylight. They and ε are means over polarisations. The film is free-standing and has that mean ε, and the sunlight is AM1.5G. The sphere is far smaller than the wavelength, and a value for a range is a mean over photon energy.", "Local fields would change ε most for light polarised perpendicular to its layers."], "caution": "Some of these results are doubtful; see the notes after them.", "structure": {"cell": {"a": 3.436, "c": 9.209}, "sites": [["As", "2d", "1/3", "2/3", 0.1839], ["P", "2d", "1/3", "2/3", 0.675]], "relaxed_in": "r²SCAN+rVV10", "starting_structure": "a calculated one from the Alexandria database"}, "values": {"unscreened_plasma_energy_of_free_electrons_eV": null, "polarisation_of_plasmon_and_onset": "none, as they are those of the mean ε", "lowest_plasmon_eV": null, "interband_onset_eV": 1.79, "reflectance_percent": {"450 nm": 36, "550 nm": 34, "633 nm": 35, "650 nm": 35}, "permittivity_at_633_nm": {"ε1": 15, "ε2": 3.0}, "interband_ε2": {"0.5 eV": 0.0, "0.75 eV": 0.0, "1 eV": 0.0, "1.25 eV": 0.0, "1.5 eV": 0.01, "2 eV": 3.2, "3 eV": 5.3, "5 eV": 12}, "colour_CIELAB": {"L*": 65, "a*": 1, "b*": -2, "C*": 3}, "sunlight_absorbed_by_an_opaque_piece_percent": 68, "daylight_through_a_10_nm_film_percent": 52, "width_of_hyperbolic_range_eV": 0.0, "absorption_of_a_small_sphere_in_water_um2_per_um3": {"400 to 700 nm": 3.5, "700 to 1350 nm": 0.06}, "mean_interband_ε2_from_800_to_2500_nm": 0.0}, "ground_state": {"method": "r²SCAN+rVV10", "program": "dft", "energy_above_hull_meV_per_atom": 70, "magnetic_order": "none"}, "notes_on_the_results": {"notes": ["In this method it is a semimetal, whose few free carriers depend on how the Fermi level is smeared. Their plasma energy comes out about 0.8 eV (0.8 across c and 0.9 along c), which is too rough to count as a value, and the plasmon gets none either.", "Up to 8 eV, the mean ε₂ of the transitions between bands has a local peak of 27 at 4.0 eV. It first reaches 1 at 1.79 eV.", "At 633 nm, depending on the polarisation, it reflects 37% across c and 31% along c, a contrast of 6 points.", "The absorption of a small sphere of it in water has no strong, clear peak between 0.5 and 5 eV, but rises to 29 μm² per μm³ by 5 eV. The sphere's plasmon needs ε₁ near −3.5 and a small ε₂.", "From 4.17 eV to 7.25 eV, ε₁ is negative for one polarisation and positive for another. But to count as hyperbolic it has to be larger in size than ε₂ in both, and no such range is 0.05 eV wide. Within that stretch it comes nearest at 5.78 eV, where ε is −6.5 + 9.1i across c and 7.2 + 10i along c.", "The remaining notes are on the crystal's structure and ground state.", "The crystal's relaxation moved far from the starting structure.", "Another structure of this formula, one from the Materials Project in space group C2/m, lies 45 meV per atom below the crystal.", "The ground state's bands, in r²SCAN+rVV10, touch or overlap only slightly, and that functional can close a real gap."]}, "run_times": {"this_property": ["r²SCAN+rVV10 single point with independent-particle optics (4 atoms, 845 k-points, 48 bands, k·p interpolation between the k-points): 39 s on 4 vCPUs (Intel Xeon)."]}}